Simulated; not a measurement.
{"formula": "FePdSb6", "space_group": "C2/m", "property": "orbital make-up of the electronic states", "method": {"name": "r²SCAN, with Löwdin's projections of the states", "program": "our DFT code", "known_error": "In our tests on 61 crystals, our DFT code and VASP agreed within 0.05 eV on a centre and 1 point on a share nine times in ten, but another choice of orbitals often changes a share by 10 to 60% of itself, and typically moves a centre by 0.1 eV, or by 0.3 for an early metal's d and 0.7 for a metal's p."}, "notes": ["Our DFT code projects the states on free atoms' orbitals, made orthogonal by Löwdin's method, and our own script averages over energy, so counts and shares are approximate.", "A shell's centre is the mean energy of the middle 80% of its filled states, over all its element's atoms, and its marks are the means around their 10% and 90% points. Its count includes its share of the bonds, so a formally empty shell has one too.", "Energies are from the Fermi level, and states are counted down to −12 eV, or −17 for Sb 5s and Sb 5p. A shell may have gaps between its marks, so its centre is a mean and needn't be a level. Weight in a distant band can pull a mark far out, and the centre too.", "Densities of states are of both spins, and are converged to about 5%, except beside narrow peaks and in dips. Those at the Fermi level are averaged over about 0.1 eV, so beside a steep edge they take in its tail.", "The rest of the states lies in shells that aren't named, such as most elements' outer s, or in no orbital, as between the atoms. Most metals' empty p shells aren't projected on, so their neighbours' counts and shares take in part of that weight.", "These states are calculated without spin–orbit coupling, which would split Sb 5p."], "caution": "The crystal's structure or ground state is in some doubt; see the notes after the results.", "values": {"filled_shells": {"Fe 3d": {"electrons_per_atom": 7.2, "centre_eV": -1.43, "lower_mark_eV": -3.2, "upper_mark_eV": -0.6}, "Pd 4d": {"electrons_per_atom": 9.2, "centre_eV": -4.16, "lower_mark_eV": -5.6, "upper_mark_eV": -2.8}, "Sb 5s": {"electrons_per_atom": 1.7, "centre_eV": -9.43, "lower_mark_eV": -11.7, "upper_mark_eV": -4.9}, "Sb 5p": {"electrons_per_atom": 3.3, "centre_eV": -3.2, "lower_mark_eV": -7.3, "upper_mark_eV": -1.0}}, "states_at_the_fermi_level_per_eV_per_atom": 0.003, "mean_states_per_eV_per_atom_in_ranges_from_the_fermi_level": {"−1.5 to 0 eV": 0.74, "−0.3 to 0 eV": 0.011, "0 to 0.3 eV": 0.039, "0 to 1.5 eV": 0.42}, "shares_at_the_fermi_level_percent": {"Sb 5p": 42, "Fe 3d": 20, "Sb 5s": 18, "Pd 4d": 15, "the rest": 5}, "states_at_the_fermi_level_per_eV_per_atom_of_its_element": {"Fe 3d": 0.004, "Pd 4d": 0.003, "Sb 5s": 0.001, "Sb 5p": 0.002}}, "structure": {"cell": {"a": 13.046, "b": 9.224, "c": 9.251, "beta": 134.79}, "sites": [["Fe", "4e", 0.25, 0.25, 0], ["Pd", "4f", 0.25, 0.25, 0.5], ["Sb", "4i", 0.1506, 0, 0.3021], ["Sb", "4i", 0.1738, 0, 0.0145], ["Sb", "8j", 0.0098, 0.3436, 0.8483], ["Sb", "8j", 0.1553, 0.1622, 0.6657]], "relaxed_in": "r²SCAN", "starting_structure": "a calculated one from the Materials Project"}, "ground_state": {"method": "r²SCAN", "program": "our DFT code", "energy_above_hull_meV_per_atom": 0, "magnetic_order": "none"}, "notes_on_the_results": {"notes": ["Within 1.5 eV of the Fermi level the density of states, per eV and atom and averaged over about 0.1 eV, is highest (1.17) at −0.95 eV. Within 1.5 eV of the Fermi level it is lowest (0.003) at the Fermi level.", "The remaining notes are on the crystal's structure and ground state.", "The ground state's bands, in r²SCAN, touch or overlap only slightly, and that functional can close a real gap."]}, "run_times": {"this_property": ["Our DFT code, r²SCAN single point with density of states (16 atoms, 5×5×5 k-mesh, 10×10×10 k-mesh for the density of states): 3.1 min on 16 vCPUs (Intel Xeon)."]}}